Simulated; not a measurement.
{"formula": "TiCoGe", "space_group": "Pnma", "property": "relaxed structure and formation energy", "method": {"name": "r²SCAN", "program": "dft", "known_error": "On magnetic metals in our tests, it missed measured formation enthalpies by 0.08 eV per atom and volumes by 2% on average."}, "notes": ["A learned potential took the relaxation's first steps, and DFT finished it. No distortion of lower symmetry was looked for, except any that an order of spins or orbitals brings, so the crystal may be unstable against one.", "The hull is built from a list of measured and predicted phases of these elements, in the same method. Most of those were relaxed by a learned potential and then loosely by DFT, which in a few left the potential's cell as it was.", "In our tests the cohesive energies of 22 transition metals missed by 0.4 eV per atom on average, and a compound carries its elements' errors in proportion.", "The states at the Fermi level are averaged over about 0.1 eV.", "The formation energy is relative to ω-Ti (lower in r²SCAN than its usual form), ferromagnetic fcc Co (lower in r²SCAN than its usual form) and diamond Ge.", "r²SCAN puts the magnetic metals Cr, Fe and Co too low in energy beside many of their compounds, so one that has been made can seem unstable, most of all where that element is among its competing phases. In our tests, the formation energies of CoSb, Co₂P, Zr₂Co, HfCo₂, FeGe, FeSi and Cr₃Si lay about 0.1 to 0.2 eV per atom above measured ones, but those of Pt's alloys with Cr or Fe (CrPt₃, FePt, FePt₃ and Fe₃Pt) lay about as far below.", "r²SCAN can give a metal moments that are too large, or that the real one lacks, and can choose the wrong order."], "caution": "Some of these results are doubtful; see the notes after them.", "values": {"formation_energy_eV_per_atom": -0.567, "energy_above_hull_meV_per_atom": 8, "cohesive_energy_eV_per_atom": 5.0, "band_gap_eV": 0.0, "states_at_fermi_level_per_eV_per_atom": 0.49, "unenhanced_sommerfeld_coefficient_mJ_per_K2_per_mol_of_atoms": 1.16, "density_g_per_cm3": 7.25, "volume_Å3_per_atom": 13.7, "magnetic_order": "ferromagnetic", "kind_of_order_is_decided_in_this_method": true, "net_moment_μB_per_formula_unit": 0.85, "dimensions_of_bonding": 3, "is_polar": false, "nearest_neighbours_Å": {"Co–Ge": 2.34, "Ti–Co": 2.63}, "neighbours": {"Ti": "6 Co at 2.63 to 3.02 Å, 5 Ge (2 at 2.64, 1 at 2.68 and 2 at 2.70 Å) and 4 Ti (2 at 3.15 and 2 at 3.43 Å) [1 more Ge at 3.20 Å]", "Co": "4 Ge (2 at 2.34 and 2 at 2.38 Å), 6 Ti at 2.63 to 3.02 Å and 2 Co at 2.77 Å", "Ge": "4 Co (2 at 2.34 and 2 at 2.38 Å) and 5 Ti (2 at 2.64, 1 at 2.68 and 2 at 2.70 Å)"}, "shortest_distances_of_other_pairs_Å": {"Ge–Ge": 3.65}, "lowest_mixture_of_other_formulas": [{"formula": "Co2TiGe", "space_group": "Fm-3m", "share_of_atoms": 0.667, "formation_energy_eV_per_atom": -0.504, "structure_is_from": "the Materials Project"}, {"formula": "Ti5Ge4", "space_group": "Pnma", "share_of_atoms": 0.3, "formation_energy_eV_per_atom": -0.737, "structure_is_from": "the Materials Project"}, {"formula": "Ge", "share_of_atoms": 0.033}], "energy_above_that_mixture_meV_per_atom": -10}, "structure": {"cell": {"a": 6.169, "b": 3.841, "c": 6.94}, "sites": [["Ti", "4c", 0.0109, 0.25, 0.2048], ["Co", "4c", 0.1453, 0.25, 0.5637], ["Ge", "4c", 0.2632, 0.25, 0.8902]], "relaxed_in": "r²SCAN", "before_relaxation": {"source": "a calculated one from the Alexandria database", "space_group": "Pnma", "cell": {"a": 6.22, "b": 3.803, "c": 7.031}, "sites": [["Ti", "4c", 0.0167, 0.25, 0.2031], ["Co", "4c", 0.1396, 0.25, 0.5676], ["Ge", "4c", 0.2604, 0.25, 0.891]]}}, "notes_on_the_results": {"notes": ["The crystal lies 8 meV per atom above another structure of this formula, one built by analogy with a form of TiMnGe, in space group Ima2. That structure has a formation energy of −0.574 eV per atom and 13.6 Å³ per atom, and is listed with 18 atoms in its primitive cell. On its own mesh of k-points, that structure's gap is zero in r²SCAN (a full calculation may find another magnetic order).", "Another structure of this formula, one from the Materials Project in space group P-62m, lies 6 meV per atom below the crystal.", "The relaxed crystal is itself among the listed phases, one built by analogy with a form of TiNiGe."]}, "run_times": {"relaxation_and_ground_state": ["The learned potential PET-OMat, first guess at the structure, which DFT may not use (12 atoms): 9 s on 4 vCPUs (AMD EPYC).", "r²SCAN single point, 2 runs (12 atoms): 26 s (280 k-points, light settings) and 49 s (60 k-points, spin-polarised) on 4 vCPUs.", "r²SCAN single point, 21 runs (spin-polarised): from 41 s (12 atoms, 320 k-points, light settings) to 2.8 min (24 atoms, 256 k-points) on 16 vCPUs, summing to 28 min.", "r²SCAN relaxation, 3 runs (spin-polarised): from 3.5 min (12 atoms, 224 k-points, 7 steps) to 7.6 min (24 atoms, 120 k-points, 6 steps) on 16 vCPUs, summing to 15 min.", "r²SCAN single point with band energies (12 atoms, 512 k-points, bands at 246 k-points, spin-polarised): 2.1 min on 16 vCPUs (AMD EPYC).", "Together these used 12 vCPU-hours."]}}